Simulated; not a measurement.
{"formula": "PbHfSi2O7", "space_group": "C2", "property": "electric field gradients and quadrupole couplings", "method": {"name": "r²SCAN", "program": "dft", "known_error": "In our tests on 74 crystals, 83 quadrupole couplings of various elements lay typically 10% from the measured ones, and within 25% four times in five, though small ones can be far off."}, "notes": ["The gradients are for atoms at rest. Vzz is the tensor's principal value of largest size. A coupling is the size of eQVzz/h, for the isotope's tabulated quadrupole moment Q (Stone, IAEA, INDC(NDS)-0833, 2021). A site's number counts its element's sites in the structure's order.", "Spin–orbit coupling is left out, which can move the gradients at and beside Pb and Hf. In our tests it moved some heavy elements' by next to nothing, and Bi's in Bi₂Se₃ by over half.", "We haven't compared a gradient at Pb with measurement, so the known error doesn't cover it.", "The remaining notes are on the crystal's structure and ground state.", "The gap in r²SCAN is typically 20 to 30% too narrow, by our tests.", "With spin–orbit coupling a gap in r²SCAN is usually too narrow, so it needn't be nearer the real one than the gap without."], "caution": "Some of these results are doubtful; see the notes after them.", "values": {"sites": {"Pb": {"Vzz_1e21_V_per_m2": 29.5, "asymmetry": 0.16}, "Hf": {"Vzz_1e21_V_per_m2": -14.7, "asymmetry": 0.33, "isotope": "177Hf", "quadrupole_coupling_size_MHz": 1201, "highest_NQR_line_MHz": 255}, "Si": {"Vzz_1e21_V_per_m2": 2.14, "asymmetry": 0.93}, "O1": {"Vzz_1e21_V_per_m2": 8.28, "asymmetry": 0.29, "Vzz_axis": "at 19° to its shortest bond (to Si)", "isotope": "17O", "quadrupole_coupling_size_MHz": 5.13, "highest_NQR_line_MHz": 1.51}, "O2": {"Vzz_1e21_V_per_m2": 5.9, "asymmetry": 0.98, "isotope": "17O", "quadrupole_coupling_size_MHz": 3.65, "highest_NQR_line_MHz": 0.969}, "O3": {"Vzz_1e21_V_per_m2": 5.69, "asymmetry": 0.52, "Vzz_axis": "towards a neighbouring Si", "isotope": "17O", "quadrupole_coupling_size_MHz": 3.52, "highest_NQR_line_MHz": 1.01}, "O4": {"Vzz_1e21_V_per_m2": 5.47, "asymmetry": 0.45, "Vzz_axis": "towards a neighbouring Si", "isotope": "17O", "quadrupole_coupling_size_MHz": 3.38, "highest_NQR_line_MHz": 0.978}}}, "structure": {"cell": {"a": 7.06, "b": 8.738, "c": 4.685, "beta": 100.12}, "sites": [["Pb", "2a", 0, 0, 0], ["Hf", "2a", 0, 0.6021, 0], ["Si", "4c", 0.2084, 0.2796, 0.4261], ["O", "2b", 0, 0.218, 0.5], ["O", "4c", 0.1389, 0.7838, 0.2732], ["O", "4c", 0.1717, 0.4399, 0.2458], ["O", "4c", 0.2152, 0.6482, 0.7727]], "relaxed_in": "r²SCAN", "starting_structure": "a calculated one from the Open Quantum Materials Database"}, "ground_state": {"method": "r²SCAN", "program": "dft", "energy_above_hull_meV_per_atom": 45, "magnetic_order": "none"}, "notes_on_the_results": {"notes": ["By Löwdin's projections, O1's p orbital along the axis of Vzz holds 1.59 electrons, and the two across it 1.80 each on average; O2's p orbital along the axis of Vzz holds 1.62 electrons, and the two across it 1.76 each on average; O3's p orbital along the axis of Vzz holds 1.61 electrons, and the two across it 1.75 each on average. These counts move charge from anions to cations, so they compare only between sites with like neighbours, and to about 0.03 electron. In our tests such counts followed large changes of a gradient, but not always those of about 10%.", "Where the asymmetry is near 1, Vzz's sign and axis say little."]}, "run_times": {"this_property": ["r²SCAN single point with electric field gradients (11 atoms, 288 k-points): 24 s on 4 vCPUs (Intel Xeon).", "r²SCAN single point (11 atoms, 288 k-points): 43 s on 4 vCPUs (Intel Xeon).", "Together these used 4.5 vCPU-minutes."]}}